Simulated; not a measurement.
{"formula": "RhF4", "space_group": "Cmmm", "property": "Bader charges", "method": {"name": "r²SCAN+rVV10, with Bader's analysis of the density", "program": "our DFT code", "known_error": "In our tests on over 100 crystals, our DFT code's and VASP's mean charges of an element differed by 0.01 e in the median, and by about 0.3 e at most, in perchlorates, where our DFT code's match a calculation with all the electrons."}, "notes": ["A Bader charge is not an oxidation state: in a salt it's usually smaller, and in an alloy it also counts how the atoms share the space.", "Our own script averages the atoms' charges, and gives any maximum of the density on a bond between two like atoms of a non-metal or metalloid to those atoms.", "The remaining notes are on the crystal's structure and ground state.", "Without a U, the gap in r²SCAN+rVV10 of a compound with moments on an open d shell can be several times too narrow.", "r²SCAN+rVV10 can choose the wrong magnetic order, or give one to a crystal that really has none."], "caution": "The crystal's structure or ground state is in some doubt; see the notes after the results.", "values": {"mean_charges_e": {"Rh": 1.98, "F": -0.5}, "mean_basin_volumes_Å3": {"Rh": 10.7, "F": 12.7}}, "structure": {"cell": {"a": 5.705, "b": 7.029, "c": 3.063}, "sites": [["Rh", "2a", 0, 0, 0], ["F", "4h", 0.2175, 0, 0.5], ["F", "4i", 0, 0.2644, 0]], "relaxed_in": "r²SCAN+rVV10", "starting_structure": "a calculated one from the Open Quantum Materials Database"}, "ground_state": {"method": "r²SCAN+rVV10", "program": "our DFT code", "energy_above_hull_meV_per_atom": 63, "magnetic_order": "antiferromagnetic"}, "notes_on_the_results": {"notes": ["The remaining notes are on the crystal's structure and ground state.", "The crystal lies 63 meV per atom above another structure of this formula, one built by analogy with a form of IrF₄, in space group Fdd2.", "The ground state leaves out spin–orbit coupling, which is strong on Rh, and can change or remove the moments, and with them the order and any gap."]}, "run_times": {"this_property": ["Our DFT code, r²SCAN+rVV10 single point with Bader charges (10 atoms, 768 k-points, spin-polarised): 17 s on 16 vCPUs (Intel Xeon)."]}}